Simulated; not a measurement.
{"formula": "SrPdCuSb2", "space_group": "I-4m2", "property": "relaxed structure and formation energy", "method": {"name": "r²SCAN", "program": "dft", "known_error": "On compounds other than oxides and halides in our tests, it missed measured formation enthalpies by 0.06 eV per atom and volumes by 1.6% on average. Its competing phases and elements may have used any of our builds. Put on one zero, their energies agreed within 0.13 meV per atom in nine of ten, but about one magnetic run in fifty ended in another state."}, "notes": ["A learned potential took the relaxation's first steps, and DFT finished it. No distortion of lower symmetry was looked for, except any that an order of spins or orbitals brings, so the crystal may be unstable against one.", "The values with spin–orbit coupling rest on a further run, with no atom moved. All the others leave it out.", "The hull is built from a list of measured and predicted phases of these elements, in the same method. Most of those were relaxed by a learned potential and then loosely by DFT, which in a few left the potential's cell as it was.", "In our tests the cohesive energies of 22 transition metals missed by 0.4 eV per atom on average, and a compound carries its elements' errors in proportion.", "The states at the Fermi level are averaged over about 0.1 eV.", "The formation energy is relative to fcc Sr (ferromagnetic in r²SCAN, unlike the real metal; the moments lower that metal by about 8 meV per Sr atom), fcc Pd (ferromagnetic in r²SCAN, unlike the real metal; the moments lower that metal by about 10 meV per Pd atom), fcc Cu and rhombohedral Sb.", "Our list of phases has no other structure of this formula, so none was compared."], "values": {"formation_energy_eV_per_atom": -0.642, "energy_above_hull_meV_per_atom": 37, "cohesive_energy_eV_per_atom": 3.62, "band_gap_eV": 0.0, "states_at_fermi_level_per_eV_per_atom": 0.25, "unenhanced_sommerfeld_coefficient_mJ_per_K2_per_mol_of_atoms": 0.6, "density_g_per_cm3": 7.15, "volume_Å3_per_atom": 23.28, "magnetic_order": "none", "formation_energy_with_spin_orbit_eV_per_atom": -0.638, "band_gap_with_spin_orbit_eV": 0.0, "states_at_fermi_level_with_spin_orbit_per_eV_per_atom": 0.25, "dimensions_of_bonding": 3, "is_polar": false, "nearest_neighbours_Å": {"Cu–Sb": 2.65, "Pd–Sb": 2.65, "Sr–Sb": 3.53}, "neighbours": {"Sr": "8 Sb at 3.53 Å, 4 Pd at 3.61 Å and 4 Cu at 3.61 Å [2 more Sb at 4.15 Å]", "Pd": "4 Sb at 2.65 Å, 4 Cu at 3.22 Å and 4 Sr at 3.61 Å", "Cu": "4 Sb at 2.65 Å, 4 Pd at 3.22 Å and 4 Sr at 3.61 Å", "Sb": "2 Pd at 2.65 Å, 2 Cu at 2.65 Å, 1 Sb at 2.90 Å and 4 Sr at 3.53 Å [1 more Sr at 4.15 Å]"}, "lowest_mixture_of_other_formulas": [{"formula": "SrCuSb", "space_group": "P6_3/mmc", "share_of_atoms": 0.4, "formation_energy_eV_per_atom": -0.835, "structure_is_from": "the Materials Project"}, {"formula": "SrPd2Sb2", "space_group": "P4/nmm", "share_of_atoms": 0.333, "formation_energy_eV_per_atom": -0.828, "structure_is_from": "the Materials Project"}, {"formula": "PdSb2", "space_group": "Pa-3", "share_of_atoms": 0.2, "formation_energy_eV_per_atom": -0.344, "structure_is_from": "the Materials Project"}, {"formula": "Cu", "share_of_atoms": 0.067}], "energy_above_that_mixture_meV_per_atom": 37}, "structure": {"cell": {"a": 4.558, "c": 11.207}, "sites": [["Sr", "2a", 0, 0, 0], ["Pd", "2c", 0, 0.5, 0.25], ["Cu", "2d", 0, 0.5, 0.75], ["Sb", "4e", 0, 0, 0.3707]], "relaxed_in": "r²SCAN", "before_relaxation": {"source": "a calculated one from the Alexandria database", "space_group": "I-4m2", "cell": {"a": 4.604, "c": 11.271}, "sites": [["Sr", "2a", 0, 0, 0], ["Pd", "2c", 0, 0.5, 0.25], ["Cu", "2d", 0, 0.5, 0.75], ["Sb", "4e", 0, 0, 0.3696]]}}, "notes_on_the_results": {"notes": ["No lower state came from starting with parallel spins."]}, "run_times": {"relaxation_and_ground_state": ["The learned potential PET-MAD, first guess at the structure, which DFT may not use (5 atoms): 11 s on 4 vCPUs (Intel Xeon).", "r²SCAN single point, 5 runs (5 atoms): from 6 s (256 k-points, light settings) to 28 s (864 k-points) on 4 vCPUs, summing to 76 s.", "r²SCAN relaxation (5 atoms, 400 k-points, 4 steps): 28 s on 4 vCPUs (Intel Xeon).", "r²SCAN single point with band energies (5 atoms, 400 k-points, bands at 172 k-points): 41 s on 4 vCPUs (Intel Xeon).", "r²SCAN single point with density of states (5 atoms, 147 k-points, 1,176-point k-mesh for the density of states): 15 s on 4 vCPUs (AMD EPYC).", "r²SCAN+SOC single point with density of states (5 atoms, 147 k-points, 1,176-point k-mesh for the density of states): 27 s on 16 vCPUs (Intel Xeon).", "Together these used 19 vCPU-minutes."]}}